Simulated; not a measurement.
{"formula": "SrMn3(BO3)4", "space_group": "C2", "property": "band gap", "method": {"name": "HSE06, without phonons or spin–orbit coupling", "program": "dft", "known_error": "In our tests on 44 magnetic insulators of 3d metals, HSE06 missed the measured gap, mostly an edge of absorption, by 0.7 eV on average, and was usually too wide."}, "notes": ["Those differ slightly, which adds to the error of any difference between the runs, and can by itself fail a check.", "The least direct gap is taken within one spin.", "HSE06's band edges were sought on its k-mesh, at points where the ground state's bands lie at or near their edges, and where its own levels pointed to a narrower gap. So a place that symmetry doesn't fix is usually taken from those bands, and is only rough.", "HSE06 can hold up moments and open a false gap in a compound that is really a metal, as many with one d electron or a mixed valence are.", "Coordinates of k are in the reciprocal axes of the conventional cell.", "The remaining notes are on the crystal's structure and ground state.", "r²SCAN+U can choose the wrong magnetic order, or give one to a crystal that really has none.", "With a U, an order of the d orbitals can distort a crystal far more than it really does."], "caution": "The crystal's structure or ground state is in some doubt; see the notes after the results.", "values": {"band_gap_eV": 0.92, "gap_type": "indirect", "valence_top_at": "near k = (0.68, 0, −0.54)", "conduction_bottom_at": "Γ", "least_direct_gap_eV": 1.3, "least_direct_gap_at": "Γ", "sizes_of_the_largest_moments_within_atomic_spheres_μB": {"Mn": 3.27}}, "structure": {"cell": {"a": 7.526, "b": 9.411, "c": 6.137, "beta": 112.63}, "sites": [["Sr", "2a", 0, 0, 0], ["Mn", "2a", 0, 0.4336, 0], ["Mn", "4c", 0.2196, 0.7619, 0.5458], ["B", "2b", 0, 0.0449, 0.5], ["B", "2b", 0, 0.4831, 0.5], ["B", "4c", 0.2174, 0.7124, 0.0582], ["O", "2b", 0, 0.6274, 0.5], ["O", "2b", 0, 0.8955, 0.5], ["O", "4c", 0.0615, 0.4093, 0.3455], ["O", "4c", 0.1099, 0.1097, 0.3986], ["O", "4c", 0.1747, 0.7898, 0.216], ["O", "4c", 0.1915, 0.5682, 0.0273], ["O", "4c", 0.198, 0.2792, 0.083]], "relaxed_in": "r²SCAN+U (U = 1.7 eV on Mn)", "starting_structure": "a calculated one from the Alexandria database"}, "ground_state": {"method": "r²SCAN+U", "program": "dft", "energy_above_hull_meV_per_atom": 62, "band_gap_eV": 0.08, "magnetic_order": "ferromagnetic"}, "notes_on_the_results": {"notes": ["Both edges belong to the majority spin.", "The remaining notes are on the crystal's structure and ground state.", "The crystal's relaxation began in space group R32 with 20 atoms in the primitive cell, and didn't keep that symmetry.", "The gap depends on the magnetic order: on the k-points of the final runs in r²SCAN+U, an order with opposed spins at +6.1 meV per Mn has a gap of about 0.4 eV, where the given order has none."]}, "run_times": {"this_property": ["HSE06 single point with band energies, 2 runs (20 atoms, 45 k-points, spin-polarised): 87 s (bands at 5 k-points) and 1.8 min (bands at 8 k-points) on 16 vCPUs (AMD EPYC).", "PBEsol+U single point, 2 runs (20 atoms, 18 k-points, spin-polarised): 13 to 14 s each on 4 vCPUs (AMD EPYC).", "PBEsol+U search for the lowest filling of the orbitals (20 atoms, 18 k-points, spin-polarised, light settings): 34 s on 4 vCPUs (AMD EPYC).", "HSE06 single point with band energies (20 atoms, 45 k-points, bands at 8 k-points, spin-polarised): 7.4 min on 16 vCPUs (AMD EPYC).", "Together these used 2.9 vCPU-hours."]}}